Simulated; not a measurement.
{"formula": "K2Tl3PuO6", "space_group": "C2/m", "property": "magnetic ground state among collinear orders", "method": {"name": "r²SCAN+U (U = 1 eV on Pu)", "program": "dft", "known_error": "Our tests don't give its error for the magnetic order of a compound of Np or Pu, and it can choose the wrong order, or give one to a crystal that really has none."}, "notes": ["The moments are spins alone, and a site's is that within a sphere whose radius is about 0.4 of its atom's shortest bond.", "A label such as O1 counts that element's sites, in the structure's order.", "The values with spin–orbit coupling rest on a further run, with no atom moved and the spins started along c. All the others leave it out. A small change in an actinide's spin doesn't show that the coupling matters little.", "The moments on plutonium are the spins alone, without the orbital moment, which opposes the spin and is usually as large or larger. The real moments on plutonium, and their order, may be quite different, or they may vanish.", "With spin–orbit coupling a gap in r²SCAN+U is usually too narrow, so it needn't be nearer the real one than the gap without."], "caution": "Some of these results are doubtful; see the notes after them.", "values": {"magnetic_order": "antiferromagnetic", "kind_of_order_is_decided_in_this_method": true, "net_moment_μB_per_formula_unit": 0.0, "site_moments_μB": {"Pu": [1.21, -1.21], "O1": [0.07, -0.07], "O2": [0.08, -0.08]}, "with_spin_orbit": {"sizes_of_spin_moments_μB": {"Pu": 1.1}}, "without_it_on_the_same_k_points": {"sizes_of_spin_moments_μB": {"Pu": 1.21}}, "list_of_orders": [{"order": "the ground state's order (spins opposed in all of the Pu–Pu pairs at 6.38 Å, none at 6.56 Å and none at 6.58 Å)", "energy_meV_per_magnetic_atom": -0.8}, {"order": "spins opposed in all of the Pu–Pu pairs at 6.38 Å, none at 6.56 Å and all at 6.58 Å", "energy_meV_per_magnetic_atom": -0.7}, {"order": "spins opposed in none of the Pu–Pu pairs at 6.38 Å, all at 6.56 Å and half at 6.58 Å", "energy_meV_per_magnetic_atom": -0.6}, {"order": "spins opposed in none of the Pu–Pu pairs at 6.38 Å, none at 6.56 Å and all at 6.58 Å", "energy_meV_per_magnetic_atom": -0.5}, {"order": "parallel spins", "energy_meV_per_magnetic_atom": 0}]}, "structure": {"cell": {"a": 6.559, "b": 11.419, "c": 6.379, "beta": 107.63}, "sites": [["K", "4g", 0, 0.1682, 0], ["Tl", "2c", 0, 0, 0.5], ["Tl", "4h", 0, 0.3429, 0.5], ["Pu", "2b", 0, 0.5, 0], ["O", "4i", 0.3201, 0, 0.2363], ["O", "8j", 0.1867, 0.3796, 0.1722]], "relaxed_in": "r²SCAN+U (U = 1 eV on Pu)", "starting_structure": "a calculated one from the Alexandria database"}, "ground_state": {"method": "r²SCAN+U", "program": "dft", "energy_above_hull_meV_per_atom": 54}, "notes_on_the_results": {"notes": ["By their coarse meshes of k-points, the list's energies can be several meV off.", "The lowest orders that were compared lie within 1 meV per magnetic atom of each other, so in this method the crystal would order only below about 10 K, if at all, unless other pairs of spins couple more strongly.", "Spins are opposed in all of the Pu–Pu pairs at 6.38 Å and in none at 6.56 Å. The spins form alternating (001) layers, 6.1 Å apart. With its spins parallel, the net moment is 1.00 μB per formula unit, which counts the spin outside the spheres too.", "This is the lowest state found from seven collinear starts. The list's distances and energies, per Pu, are from rougher runs with fewer k-points, on the structure relaxed from parallel spins. With the full k-points, and relaxed only where that promised a gain, this state lies 0.9 meV per Pu below parallel spins. Relaxing this order promised next to no gain, so its structure is the one to which the parallel start relaxed. The list leaves out further states, from −0.4 up.", "The electrons with a U may settle in several states, and this is the lowest that a search found in this cell."]}}